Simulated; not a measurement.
{"material": "amorphous SiO₂/largely crystalline HfO₂ with an oxide layer of 50% Sr and 50% V", "family": "dipole layers between amorphous silica and largely crystalline hafnia", "design": {"dopant": "V", "codopant": "Sr", "share": 50}, "added_cations_1e14_per_cm2": {"Sr": 3.63, "V": 3.63}, "method": "Learned potentials made this structure. NEP89 quenched the two films, and PET-MAD relaxed them, and then, with every mass set to 25 u, melted the middle of the stack at 5000 K, held it at 3200 K for 4.5 ps, cooled it to 1400 K in 9 ps and then to 100 K, and relaxed it. r²SCAN at 500 eV (PAW, Γ point, dipole correction) then relaxed it for up to 12 steps, towards 0.12 eV/Å. Atoms tagged 0 stayed where the potentials put them, and those tagged 2 moved as one body. The undoped stacks' and crystalline oxides' values were calculated beforehand in the DFT code, with the same PAW files. A threshold shift is the vacuum step of a blank, which is the same stack with a layer of HfO₂, less this stack's.", "check_against_measurements": "This method missed its check: for six elements, differences between mean shifts were 0.32 V off, where 0.25 was allowed and predicting no change gives 0.44. That supports a large change's direction, and not its size. The other quantities are unchecked. Measured with Sr alone, in other stacks: the most negative of five caps of unknown dose (Kirsch et al., Applied Physics Letters, 2008), whose shifts were 0.25 to 0.6 V in size (Sivasubramani et al., VLSI Symposium 2007). No measured shift was compared for V.", "limits": "There is no silicon channel, gate metal or fixed charge, and the layer was put at the interface by hand. The potentials have no explicit long-range electrostatics. PET-MAD's energies favour large dipoles more than r²SCAN's do, so it probably exaggerates differences between layers. The slab's free faces can set its gap. The melt's height is fixed by an assumed volume for each oxide, which the added thickness mostly repeats.", "note": "This is one small glass. Its step scatters from glass to glass by 0.6 to 1.2 V, depending on the layer, so only the mean of many is a prediction. A state's shares are as the DFT code divides it among the atoms, and another division would give other shares.", "zero_of_the_shifts": "The blank only adds HfO₂ to HfO₂, which should shift nothing, yet its vacuum step lies 0.26 ± 0.05 V from that of the stack with no layer, for an unknown cause. So the zero of these shifts is unsure by about that much, and those from the blank were mostly more negative than the measured ones.", "threshold_shift_of_all_cells_V": {"mean": -0.648, "standard_error": 0.08, "cells": 126, "mean_from_the_stack_with_no_layer": -0.387}, "r2SCAN": {"vacuum_step_hafnia_less_silica_eV": -0.551, "slab_gap_eV": 2.057, "highest_filled_state_shares": {"O": 0.95, "Si": 0.04, "Hf": 0.0, "V": 0.0, "Sr": 0.01}, "lowest_empty_state_shares": {"O": 0.22, "Si": 0.02, "Hf": 0.0, "V": 0.76, "Sr": 0.0}, "threshold_shift_V": -1.373, "largest_force_left_eV_per_angstrom": 0.076, "dopants": {"Sr": {"effective_coordination_number": 4.69, "oxygen_bond_angstrom": 2.509, "share_of_its_oxygens_on_Si": 0.5, "share_of_its_oxygens_on_Hf": 0.5}, "V": {"effective_coordination_number": 4.02, "oxygen_bond_angstrom": 1.725, "share_of_its_oxygens_on_Si": 0.38, "share_of_its_oxygens_on_Hf": 0.38}}, "Si_O_Si_bridges": 43, "oxygens_on_one_Si": 11, "O_O_bonds": 0}, "structure_from_the_learned_potentials": {"cell_angstrom": [10.5, 10.5, 30.0], "elements": "O O O O O Si O Si O O O O Si O Si O Si O Si O O O O Si O Si Si Si O Si O O O Si O Si Si O Si Si O O Si O O Si O Si O O O O O O O Si Si O O O O Si O O O O O O Si O O Si O O O O Hf O Hf Hf Hf Hf O O O O O O O Hf O O O O O O Hf O Hf Hf O O O O O O Hf O O O O Hf O Hf O O O Hf O Hf O O O O Hf O O O O O Hf Hf Hf O O Hf Hf O O Hf O Hf Hf Hf O O O O V O Sr O V Sr O O O O V O O Sr Sr O O V", "tags": "1110100010101001100111111110100100011111110100100011001110100000010000101121112222212122212111212212111121221121212122222211221222121111121121121111111111111111111111", "positions_angstrom": [[4.056, 1.664, 10.684], [2.466, 7.603, 10.066], [3.436, 6.072, 12.138], [7.817, 4.798, 8.262], [6.687, 5.257, 14.586], [1.522, 1.25, 6.511], [5.402, 3.393, 8.005], [4.64, 0.647, 6.642], [4.352, 9.019, 14.54], [2.52, 8.545, 5.691], [4.034, 4.606, 10.048], [1.077, 5.396, 6.992], [4.538, 0.414, 9.756], [9.558, 6.74, 8.223], [8.636, 4.002, 7.105], [9.618, 0.894, 9.509], [2.403, 7.235, 11.636], [3.071, 0.876, 6.397], [10.462, 2.067, 8.864], [2.694, 8.615, 12.424], [10.231, 9.495, 16.243], [7.508, 6.645, 10.066], [3.523, 0.589, 13.027], [10.148, 5.678, 11.768], [9.5, 1.837, 12.099], [7.585, 7.966, 17.058], [3.162, 9.609, 13.672], [1.106, 8.886, 6.408], [8.86, 6.566, 12.336], [4.436, 5.568, 6.01], [0.708, 10.421, 5.948], [0.506, 3.018, 10.101], [4.964, 9.688, 6.008], [10.241, 6.297, 6.803], [1.336, 2.779, 5.905], [6.912, 9.693, 11.551], [4.142, 4.657, 11.646], [7.372, 0.431, 12.429], [3.148, 1.84, 12.051], [8.38, 1.388, 13.372], [0.875, 6.741, 11.9], [9.686, 5.283, 10.276], [2.011, 4.146, 6.538], [8.336, 8.963, 10.975], [1.316, 8.785, 8.035], [4.153, 4.334, 8.489], [1.511, 1.762, 12.025], [5.995, 3.208, 6.48], [0.04, 7.7, 6.025], [4.352, 5.691, 7.63], [7.901, 2.996, 13.449], [6.091, 7.293, 16.928], [7.597, 3.036, 6.375], [9.241, 5.176, 6.136], [3.106, 10.099, 9.73], [0.232, 2.782, 11.675], [7.804, 7.439, 11.443], [9.753, 3.099, 7.846], [6.519, 8.165, 12.191], [5.626, 4.54, 5.616], [3.855, 8.33, 7.93], [4.02, 8.399, 6.3], [4.667, 7.1, 5.564], [5.421, 1.825, 5.876], [1.115, 1.322, 8.056], [5.74, 10.109, 10.514], [2.792, 3.655, 7.891], [5.012, 0.698, 8.226], [2.661, 8.774, 8.952], [3.067, 4.83, 5.496], [5.312, 2.982, 14.258], [8.626, 5.834, 9.191], [2.092, 7.689, 16.778], [5.802, 3.217, 20.722], [2.255, 2.179, 24.503], [2.732, 2.475, 16.994], [3.99, 9.699, 20.337], [5.771, 8.477, 20.567], [7.505, 8.577, 24.076], [2.253, 5.99, 22.981], [0.504, 8.578, 24.079], [0.505, 3.326, 24.078], [7.505, 7.104, 22.688], [9.287, 5.715, 20.793], [0.504, 9.828, 22.494], [0.399, 2.918, 18.711], [0.505, 1.855, 22.688], [5.756, 7.432, 24.502], [0.505, 4.578, 22.496], [5.66, 7.048, 19.146], [9.252, 9.871, 24.449], [1.816, 9.636, 14.588], [0.432, 8.243, 18.799], [2.289, 8.441, 20.481], [9.254, 2.179, 24.502], [0.552, 5.739, 18.841], [4.005, 8.576, 24.079], [7.504, 1.854, 22.688], [5.856, 1.826, 19.249], [5.754, 5.99, 22.98], [4.519, 3.404, 18.684], [2.382, 3.166, 20.21], [5.7, 5.772, 20.83], [9.208, 8.426, 20.6], [2.254, 7.43, 24.504], [9.21, 0.481, 20.836], [5.754, 0.741, 22.978], [9.254, 7.43, 24.504], [5.764, 0.48, 20.868], [2.252, 5.693, 20.811], [4.002, 4.576, 22.497], [0.483, 9.567, 20.384], [7.504, 9.827, 22.492], [2.23, 7.144, 18.921], [4.003, 9.826, 22.495], [7.55, 8.322, 18.689], [2.252, 9.872, 24.452], [2.254, 0.741, 22.979], [0.505, 7.104, 22.689], [9.254, 0.742, 22.977], [5.754, 2.181, 24.503], [5.754, 4.622, 24.454], [4.086, 0.717, 18.939], [7.417, 5.753, 18.945], [7.504, 3.326, 24.079], [4.005, 1.854, 22.689], [8.791, 6.903, 17.008], [4.004, 7.103, 22.692], [7.502, 4.577, 22.495], [2.251, 4.621, 24.455], [7.532, 4.351, 20.412], [9.255, 5.991, 22.979], [7.514, 9.622, 20.407], [7.506, 1.035, 14.884], [5.577, 1.921, 16.976], [2.038, 1.6, 18.828], [3.984, 4.482, 20.39], [9.254, 4.62, 24.452], [2.217, 0.458, 20.74], [9.224, 1.745, 19.125], [5.755, 9.872, 24.451], [0.575, 4.301, 20.283], [9.359, 6.96, 19.127], [4.004, 3.326, 24.08], [4.633, 4.602, 16.327], [3.951, 5.921, 18.89], [3.373, 3.423, 12.371], [9.606, 0.497, 14.127], [1.411, 9.231, 16.286], [7.543, 3.058, 18.746], [4.906, 10.025, 16.713], [0.123, 4.257, 12.412], [4.312, 3.108, 16.985], [4.647, 6.638, 15.029], [9.27, 3.203, 20.598], [7.583, 9.35, 16.226], [7.436, 0.504, 18.932], [4.101, 8.442, 18.664], [6.416, 3.924, 13.583], [0.362, 0.441, 18.924], [9.111, 1.378, 16.932], [7.512, 4.591, 16.783], [10.464, 10.182, 11.239], [5.686, 4.659, 12.086], [2.229, 10.363, 17.203], [8.765, 0.236, 15.771]]}, "structure_after_r2SCAN": {"cell_angstrom": [10.5, 10.5, 30.0], "elements": "O O O O O Si O Si O O O O Si O Si O Si O Si O O O O Si O Si Si Si O Si O O O Si O Si Si O Si Si O O Si O O Si O Si O O O O O O O Si Si O O O O Si O O O O O O Si O O Si O O O O Hf O Hf Hf Hf Hf O O O O O O O Hf O O O O O O Hf O Hf Hf O O O O O O Hf O O O O Hf O Hf O O O Hf O Hf O O O O Hf O O O O O Hf Hf Hf O O Hf Hf O O Hf O Hf Hf Hf O O O O V O Sr O V Sr O O O O V O O Sr Sr O O V", "tags": "1110100010101001100111111110100100011111110100100011001110100000010000101121112222212122212111212212111121221121212122222211221222121111121121121111111111111111111111", "positions_angstrom": [[4.044, 1.751, 10.583], [2.459, 7.637, 10.083], [3.356, 6.157, 12.137], [7.817, 4.798, 8.262], [6.949, 5.519, 14.494], [1.522, 1.25, 6.511], [5.402, 3.393, 8.005], [4.64, 0.647, 6.642], [4.302, 9.286, 14.561], [2.52, 8.545, 5.691], [4.046, 4.664, 10.04], [1.077, 5.396, 6.992], [4.527, 0.444, 9.748], [9.558, 6.74, 8.223], [8.636, 4.002, 7.105], [9.649, 0.906, 9.558], [2.352, 7.339, 11.66], [3.071, 0.876, 6.397], [10.462, 2.067, 8.864], [2.66, 8.706, 12.466], [10.126, 10.014, 16.247], [7.506, 6.673, 10.046], [3.571, 0.703, 12.92], [10.14, 5.759, 11.766], [9.539, 1.973, 12.017], [7.495, 8.489, 17.054], [3.118, 9.799, 13.647], [1.106, 8.886, 6.408], [8.83, 6.618, 12.324], [4.436, 5.568, 6.01], [0.708, 10.421, 5.948], [0.54, 3.085, 10.033], [4.964, 9.688, 6.008], [10.241, 6.297, 6.803], [1.336, 2.779, 5.905], [6.931, 9.763, 11.54], [4.148, 4.801, 11.635], [7.457, 0.494, 12.388], [3.185, 1.958, 11.97], [8.368, 1.62, 13.277], [0.808, 6.888, 11.895], [9.674, 5.308, 10.291], [2.011, 4.146, 6.538], [8.315, 8.998, 10.931], [1.316, 8.785, 8.035], [4.153, 4.334, 8.489], [1.556, 1.896, 11.985], [5.995, 3.208, 6.48], [0.04, 7.7, 6.025], [4.352, 5.691, 7.63], [7.875, 3.217, 13.076], [6.048, 7.745, 16.872], [7.597, 3.036, 6.375], [9.241, 5.176, 6.136], [3.121, 10.101, 9.726], [0.282, 2.896, 11.613], [7.784, 7.483, 11.417], [9.753, 3.099, 7.846], [6.526, 8.234, 12.208], [5.626, 4.54, 5.616], [3.855, 8.33, 7.93], [4.02, 8.399, 6.3], [4.667, 7.1, 5.564], [5.421, 1.825, 5.876], [1.115, 1.322, 8.056], [5.733, 10.174, 10.537], [2.792, 3.655, 7.891], [5.012, 0.698, 8.226], [2.661, 8.774, 8.952], [3.067, 4.83, 5.496], [5.42, 3.321, 14.225], [8.626, 5.834, 9.191], [1.932, 8.27, 16.838], [5.698, 3.782, 20.706], [2.154, 2.766, 24.486], [2.655, 3.106, 17.014], [3.897, 10.288, 20.324], [5.673, 9.048, 20.566], [7.404, 9.164, 24.059], [2.152, 6.577, 22.964], [0.403, 9.165, 24.062], [0.404, 3.913, 24.061], [7.404, 7.69, 22.671], [9.196, 6.282, 20.784], [0.403, 10.415, 22.477], [0.293, 3.495, 18.694], [0.404, 2.442, 22.672], [5.655, 8.018, 24.485], [0.404, 5.165, 22.479], [5.561, 7.619, 19.14], [9.151, 10.458, 24.432], [1.753, 9.982, 14.502], [0.336, 8.81, 18.84], [2.209, 9.033, 20.484], [9.152, 2.766, 24.485], [0.45, 6.307, 18.839], [3.904, 9.163, 24.062], [7.402, 2.441, 22.671], [5.762, 2.393, 19.214], [5.653, 6.577, 22.963], [4.537, 4.07, 18.615], [2.309, 3.759, 20.146], [5.6, 6.35, 20.808], [9.082, 9.008, 20.589], [2.153, 8.017, 24.488], [9.125, 1.058, 20.81], [5.652, 1.328, 22.961], [9.153, 8.017, 24.487], [5.658, 1.062, 20.84], [2.152, 6.278, 20.79], [3.901, 5.163, 22.48], [0.382, 10.159, 20.375], [7.403, 10.414, 22.475], [2.122, 7.699, 18.968], [3.901, 10.413, 22.478], [7.412, 8.89, 18.663], [2.151, 10.458, 24.436], [2.153, 1.328, 22.962], [0.404, 7.691, 22.672], [9.153, 1.329, 22.96], [5.653, 2.768, 24.486], [5.653, 5.209, 24.438], [3.969, 1.313, 18.923], [7.33, 6.328, 18.958], [7.403, 3.913, 24.062], [3.904, 2.441, 22.672], [8.736, 7.469, 17.024], [3.903, 7.69, 22.675], [7.401, 5.164, 22.478], [2.15, 5.208, 24.438], [7.435, 4.914, 20.409], [9.154, 6.578, 22.962], [7.402, 10.196, 20.397], [7.494, 1.483, 14.765], [5.458, 2.428, 16.955], [1.941, 2.186, 18.801], [3.906, 5.057, 20.367], [9.153, 5.207, 24.435], [2.109, 1.051, 20.716], [9.133, 2.308, 19.111], [5.654, 10.459, 24.435], [0.473, 4.874, 20.273], [9.263, 7.538, 19.142], [3.903, 3.913, 24.063], [4.626, 5.093, 16.135], [3.849, 6.505, 18.878], [3.483, 3.508, 12.346], [9.58, 0.803, 14.111], [1.322, 9.754, 16.246], [7.46, 3.623, 18.733], [4.76, 10.512, 16.688], [0.204, 4.362, 12.378], [4.256, 3.68, 16.949], [4.985, 7.015, 14.716], [9.175, 3.77, 20.586], [7.477, 9.861, 16.202], [7.34, 1.074, 18.918], [4.028, 9.036, 18.649], [6.515, 4.217, 13.495], [0.281, 1.005, 18.88], [9.011, 1.885, 16.897], [7.449, 5.156, 16.816], [10.389, 10.277, 11.431], [5.677, 5.013, 12.084], [2.154, 10.937, 17.076], [8.704, 0.697, 15.774]]}, "run_times": ["melt and quench of 2 cells with the learned potential PET-MAD, 64 runs (166 atoms): 2,007 to 5,670 s each on 4 vCPUs (AMD EPYC, Intel Xeon).", "r²SCAN relaxation, 128 runs (166 atoms): 115 to 1,144 s each on 16 vCPUs (AMD EPYC, Intel Xeon).", "HSE06 single point, 4 runs (166 atoms): 723 to 1,045 s each on 16 vCPUs (AMD EPYC, Intel Xeon)."]}